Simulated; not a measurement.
{"formula": "Na8As2Se", "space_group": "C2/m", "property": "lattice thermal conductivity", "of": {"temperature_K": 300}, "method": {"name": "the phonons' Boltzmann equation with three-phonon, four-phonon and isotope scattering, and wave-like tunnelling between branches, on forces from r²SCAN+rVV10", "program": "The DFT code, phono3py 4.13 and FourPhonon 1.3, with our own scripts for the force constants", "known_error": "In our tests near 300 K, some in PBEsol, crystals that were too anharmonic for this method or had imaginary modes came out at 0.3 to 4 times the measured value."}, "notes": ["The crystal is taken as perfectly ordered, and any mixing of its elements on one kind of site, as in a solid solution, would usually lower the conductivity, and greatly if their masses differ widely.", "An element's sites are numbered in the order in which the structure lists them.", "Wavevectors q are in the reciprocal axes of the conventional cell."], "caution": "Some of these results are doubtful; see the notes after them.", "values": {"conductivity_W_per_m_K": null}, "structure": {"cell": {"a": 17.095, "b": 4.902, "c": 6.898, "beta": 113.21}, "sites": [["Na", "4i", 0.1038, 0, 0.4379], ["Na", "4i", 0.1668, 0, 0.9439], ["Na", "4i", 0.2892, 0, 0.7003], ["Na", "4i", 0.4847, 0, 0.2357], ["As", "4i", 0.3317, 0, 0.3266], ["Se", "2a", 0, 0, 0]], "relaxed_in": "r²SCAN+rVV10", "starting_structure": "a calculated one from the Alexandria database"}, "ground_state": {"method": "r²SCAN+rVV10", "program": "dft", "energy_above_hull_meV_per_atom": 27, "magnetic_order": "none"}, "notes_on_the_results": {"notes": ["The conductivity isn't settled, since at 300 K the calculated widths of its phonons are on average 12.1% of their frequencies, and we trust this perturbation theory only up to 8%. The fitted force constants give no imaginary phonon.", "The solution itself came to 0.66 W/(m K), as a mean over directions. That and the figures below may be far off, and count as no values. In our tests, crystals that were too anharmonic mostly came out at 0.4 to 0.9 times their measured conductivities, but CuI at 4 times. The force constants were fitted to the forces in 128 randomly displaced supercells, with Born charges found by perturbation theory with r²SCAN.", "By direction, the solution came to 0.61 W/(m K) along a, 0.69 along b and 0.68 along c.", "The heat capacity is 1.65 MJ/(m³ K). In displacements as large as classical thermal motion's, the cubic forces are 25% of the harmonic ones. The strongest bonds set that figure, which says little of a loosely held atom. Over all the modes, most of which carry little heat, the phonons' widths are on average 12.1% of their frequencies. Four-phonon collisions make 20% of the scattering of those that carry the heat.", "Half of the heat is carried by phonons below 43 cm⁻¹, and nine tenths below 145, in a spectrum that reaches 243. Half is carried by free paths of over 2.8 nm, in modes that hold 1.1% of the heat capacity. Half is carried by phonons that are faster than 2.1 km/s, and half by those that live longer than 1.2 ps. These medians follow whichever modes still carry the heat, so more scattering can raise them.", "By frequency, in steps of 20 cm⁻¹ from zero, the shares of the heat are 23, 23, 16, 11, 7, 5, 4, 3 and 3%, with 4% above 180. By branch, counted from the lowest at each wavevector, the first 6 carry 20, 22, 11, 12, 6 and 3%, and the other 27 together 27%.", "These are the 8 modes with the largest shares of the heat on this mesh of 702 wavevectors, each with its number of equivalent wavevectors, its frequency, speed and lifetime, and their joint share: branch 1 at q = (0, 1/13, 0), ×2, 12 cm⁻¹, 2.3 km/s, 42 ps, 4.3%; branch 2 at q = (0, 0, 1/9), ×2, 17 cm⁻¹, 3.0 km/s, 17 ps, 3.3%; branch 4 at q = (0, 1/13, 1/9), ×4, 36 cm⁻¹, 4.5 km/s, 4.2 ps, 3.2%; branch 1 at q = (1/3, 0, 0), ×2, 16 cm⁻¹, 2.3 km/s, 22 ps, 3.1%; branch 2 at q = (1/3, 0, −1/9), ×2, 18 cm⁻¹, 2.6 km/s, 16 ps, 2.8%; branch 1 at q = (0, 0, 1/9), ×2, 13 cm⁻¹, 2.8 km/s, 16 ps, 2.7%; branch 3 at q = (1/3, 1/13, 0), ×4, 34 cm⁻¹, 3.8 km/s, 3.4 ps, 2.1%; branch 2 at q = (1/3, 0, 0), ×2, 19 cm⁻¹, 2.8 km/s, 9.5 ps, 2.0%. The modes nearest Γ also stand for the longer waves that the mesh misses, so their shares, and those of the lowest frequencies, depend on the mesh. The four-phonon rates are sampled at random, so the lifetime and share of a mode that is scattered mostly that way can be far off.", "It would be 23% higher without four-phonon scattering, the same with one isotope of each element, and the same by relaxation times, which treat every collision as resisting the flow. Tunnelling between modes gives 47% of it, or 0.32 W/(m K), which is left out of the shares of the heat above. Our own correction for the longest sound waves, which phono3py's mesh samples poorly, gives 7% of the conductivity. In grains of 100 nm, whose walls scatter every phonon, it is 0.62 W/(m K), or 94% as much. That includes 0.32 W/(m K) of tunnelling, which was calculated again with the walls' scattering added to the modes' widths. Of the heat in those grains, tunnelling aside, half is carried below 49 cm⁻¹ and nine tenths below 152, and the lowest three branches carry 47%. With tunnelling, the conductivity within such a grain is 0.57 W/(m K) along a, 0.65 along b and 0.64 along c. Tunnelling isn't calculated again for the mean values without four-phonon scattering and with one isotope of each element, but is held at 0.32 W/(m K).", "By the fitted force constants, the lowest optical mode at Γ is 17 cm⁻¹, with 83% of its kinetic energy on Na (51% on Na1 and 18% on Na3) and 10% on Se; and the lowest mode of the waves that double the cell, at q = (1/2, 1/2, 1/2), is 24 cm⁻¹, with 91% of its kinetic energy on Na (58% on Na1 and 26% on Na3). Under 40 cm⁻¹ the fit can be off by tens of cm⁻¹, and can hide a weak instability. A mode can be low because its atoms are heavy, so these shares needn't show which atom is held most loosely.", "At 300 K its phonons are strongly damped. Heat then also shifts their frequencies, which is left out, and can change the value by a third or more.", "In its harmonic spectrum, by frozen waves, a mode at Γ or on the zone's boundary is too soft, beside the calculation's noise, to be sure of its frequency or that it's real.", "The remaining notes are on the crystal's structure and ground state.", "At its size, the gap in r²SCAN+rVV10 is typically 20 to 40% too narrow, by our tests, and can be under half the real one."]}, "run_times": {"this_property": ["Drawing of randomly displaced supercells: 2 s on 4 vCPUs (AMD EPYC).", "r²SCAN+rVV10 single point, 132 runs: from 5 s (33 atoms, 2×2×2 k-mesh) to 42 s (55 atoms, 8 k-points) on 16 vCPUs, summing to 32 min.", "r²SCAN DFPT permittivity and Born charges with their ground state (11 atoms, 160 k-points, further k-points of its own for the field's response): 2.0 min on 16 vCPUs (Intel Xeon).", "phono3py and FourPhonon, phonon Boltzmann transport with three-phonon scattering and randomly sampled four-phonon processes, after a fit of force constants to given forces (11 atoms, 702 three-phonon q-points): 4.2 min on 16 vCPUs (AMD EPYC).", "Together these used 10 vCPU-hours."]}}